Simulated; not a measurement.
{"material": "Re(0001) on RuSi(110) (caesium chloride structure)", "family": "metal films on silicides and a germanide", "design": {"metal": "Re(0001)", "substrate": "RuSi(110)"}, "interface": "Re(0001) on RuSi(110) (caesium chloride structure)", "metal_structure": "hcp", "model": "A clean film on a clean face, at 0 K. It is strained to a common cell with at least six of its atoms to a layer, and never to a smaller one or a multiple of that, even where the two lattices match, so it usually meets the face at many different sites. The work of adhesion is the work to part them, or twice the metal's surface energy if that is less. The contact angle follows from it by the Young–Dupré equation.", "method": "r²SCAN+rVV10 with PAW at 450 eV, in the DFT code. The learned potential PET-MAD searched for the face's reconstruction and the film's placing, and DFT relaxed the lowest that it found, with the ceramic's lower half held and the film's outer layers rigid. There is no dipole correction. Each material's crystal and surface energy, and an insulator's band edges, were calculated once beforehand, and aren't among this design's timed runs.", "check_against_measurements": {"summary": "No measurement of wetting was found for these crystals, so the values are unchecked. On insulating oxides and halides, the same method's changes were 0.73 J/m² off, against 0.84 for predicting none.", "properties": {}}, "work_of_adhesion_J_per_m2": 4.7, "work_to_part_J_per_m2": 4.7, "work_to_part_before_sides_relax_J_per_m2": 4.98, "work_to_part_by_PET_MAD_J_per_m2": 4.31, "given_back_as_sides_relax_J_per_m2": {"film": 0.18, "ceramic": 0.1}, "contact_angle_degrees": 62, "metal_surface_energy_J_per_m2": 3.21, "ceramic_surface_energy_mean_of_both_faces_J_per_m2": 2.08, "first_layer_above_highest_ceramic_atom_angstrom": 2.13, "first_layer_to_nearest_ceramic_atom": {"Re–Si": {"least_angstrom": 2.51, "mean_angstrom": 2.64, "film_atoms": 13, "film_atoms_near_the_least": 11, "near_means_within_angstrom": 0.35}, "Re–Ru": {"least_angstrom": 2.66, "mean_angstrom": 2.77, "film_atoms": 13, "film_atoms_near_the_least": 13, "near_means_within_angstrom": 0.35}}, "in_the_top_angstrom_of_a_cell_of_the_bare_face": "1 Si and 1 Ru", "area_angstrom2": 83.7, "film_principal_strains": [0.0054, -0.0237], "angle_as_laid_between_film_shortest_in_plane_bond_and_face_shortest_repeat_degrees": 6.7, "k_mesh": [4, 2, 1], "crystals": ["RuSi is indexed in Pm-3m, with a = 2.908 Å, as DFT relaxed it. It started from the Materials Project's entry mp-381, which PET-MAD relaxed first."], "structure_relaxed_by_PET_MAD": {"cell_angstrom": [[-4.113, -5.816, 0.0], [8.225, -8.724, 0.0], [0.0, 0.0, 26.155]], "elements": ["Si", "Si", "Si", "Si", "Si", "Si", "Si", "Ru", "Ru", "Ru", "Ru", "Ru", "Ru", "Ru", "Si", "Si", "Si", "Si", "Si", "Si", "Si", "Ru", "Ru", "Ru", "Ru", "Ru", "Ru", "Ru", "Si", "Si", "Si", "Si", "Si", "Si", "Si", "Ru", "Ru", "Ru", "Ru", "Ru", "Ru", "Ru", "Si", "Si", "Si", "Si", "Si", "Si", "Si", "Ru", "Ru", "Ru", "Ru", "Ru", "Ru", "Ru", "Re", "Re", "Re", "Re", "Re", "Re", "Re", "Re", "Re", "Re", "Re", "Re", "Re", "Re", "Re", "Re", "Re", "Re", "Re", "Re", "Re", "Re", "Re", "Re", "Re", "Re", "Re", "Re", "Re", "Re", "Re", "Re", "Re", "Re", "Re", "Re", "Re", "Re", "Re", "Re", "Re", "Re", "Re", "Re", "Re", "Re", "Re", "Re", "Re", "Re", "Re", "Re"], "positions_angstrom": [[2.059, -10.175, 5.5], [2.059, -7.267, 5.5], [-2.054, -7.267, 5.5], [2.059, -4.359, 5.5], [-2.054, -4.359, 5.5], [6.172, -10.175, 5.5], [6.172, -7.267, 5.5], [4.114, -11.634, 5.63], [4.114, -8.726, 5.63], [0.001, -8.726, 5.63], [4.114, -5.818, 5.63], [0.001, -5.818, 5.63], [0.001, -2.909, 5.63], [0.001, -0.001, 5.63], [4.113, -10.178, 7.602], [4.113, -7.27, 7.602], [0.0, -7.27, 7.602], [4.113, -4.362, 7.602], [0.0, -4.362, 7.602], [0.0, -1.454, 7.602], [4.113, -13.086, 7.602], [2.056, -11.632, 7.602], [2.056, -8.724, 7.602], [2.056, -2.908, 7.602], [2.056, -5.816, 7.602], [-2.056, -5.816, 7.602], [-2.056, -2.908, 7.602], [6.169, -8.724, 7.602], [2.06, -10.166, 9.681], [2.066, -7.25, 9.629], [-2.061, -7.271, 9.622], [2.07, -4.345, 9.62], [-2.073, -4.387, 9.609], [6.159, -10.195, 9.608], [6.169, -7.254, 9.671], [4.112, -11.624, 9.659], [4.112, -8.717, 9.654], [-0.018, -8.724, 9.649], [4.127, -5.814, 9.676], [-0.036, -5.82, 9.643], [0.012, -2.914, 9.618], [0.024, 0.003, 9.631], [4.16, -10.17, 11.768], [4.113, -7.246, 11.783], [-0.014, -7.246, 11.775], [-0.004, -10.146, 11.853], [-0.011, -4.377, 11.732], [-0.019, -1.512, 11.729], [4.114, -13.1, 11.818], [2.082, -11.6, 11.698], [2.018, -8.608, 11.633], [2.021, -2.867, 11.67], [2.003, -5.722, 11.623], [-2.092, -5.853, 11.718], [-2.014, -3.006, 11.606], [6.224, -8.816, 11.587], [1.211, -13.719, 13.956], [1.559, -16.314, 13.903], [-1.668, -10.035, 13.962], [-1.375, -12.707, 13.926], [-1.071, -15.372, 13.945], [-0.699, -17.965, 14.082], [-4.447, -6.069, 13.876], [-4.173, -8.8, 13.83], [-3.936, -11.554, 13.854], [-3.6, -14.269, 13.974], [0.844, -11.123, 14.098], [-6.373, -10.264, 13.987], [-1.964, -7.272, 14.028], [0.188, -12.52, 16.194], [0.526, -15.178, 16.133], [-2.633, -8.694, 16.18], [-2.328, -11.396, 16.158], [-2.024, -14.077, 16.14], [-1.698, -16.735, 16.206], [2.756, -13.611, 16.142], [-5.13, -7.55, 16.083], [-4.816, -10.239, 16.106], [-4.527, -12.931, 16.145], [-0.13, -9.812, 16.191], [0.875, -17.835, 16.199], [-2.939, -5.984, 16.19], [1.169, -13.754, 18.43], [1.486, -16.438, 18.43], [-1.678, -9.951, 18.43], [-1.362, -12.635, 18.43], [-1.045, -15.32, 18.43], [-0.729, -18.004, 18.43], [-4.525, -6.148, 18.43], [-4.209, -8.832, 18.43], [-3.892, -11.517, 18.43], [-3.576, -14.201, 18.43], [0.853, -11.069, 18.43], [-6.423, -10.398, 18.43], [-1.994, -7.266, 18.43], [0.22, -12.486, 20.655], [0.537, -15.17, 20.655], [-2.627, -8.683, 20.655], [-2.311, -11.368, 20.655], [-1.994, -14.052, 20.655], [-1.678, -16.736, 20.655], [2.751, -13.605, 20.655], [-5.158, -7.565, 20.655], [-4.842, -10.249, 20.655], [-4.525, -12.934, 20.655], [-0.096, -9.802, 20.655], [0.853, -17.855, 20.655], [-2.943, -5.999, 20.655]]}, "structure_relaxed_by_DFT": {"cell_angstrom": [[-4.113, -5.816, 0.0], [8.225, -8.724, 0.0], [0.0, 0.0, 26.155]], "elements": ["Si", "Si", "Si", "Si", "Si", "Si", "Si", "Ru", "Ru", "Ru", "Ru", "Ru", "Ru", "Ru", "Si", "Si", "Si", "Si", "Si", "Si", "Si", "Ru", "Ru", "Ru", "Ru", "Ru", "Ru", "Ru", "Si", "Si", "Si", "Si", "Si", "Si", "Si", "Ru", "Ru", "Ru", "Ru", "Ru", "Ru", "Ru", "Si", "Si", "Si", "Si", "Si", "Si", "Si", "Ru", "Ru", "Ru", "Ru", "Ru", "Ru", "Ru", "Re", "Re", "Re", "Re", "Re", "Re", "Re", "Re", "Re", "Re", "Re", "Re", "Re", "Re", "Re", "Re", "Re", "Re", "Re", "Re", "Re", "Re", "Re", "Re", "Re", "Re", "Re", "Re", "Re", "Re", "Re", "Re", "Re", "Re", "Re", "Re", "Re", "Re", "Re", "Re", "Re", "Re", "Re", "Re", "Re", "Re", "Re", "Re", "Re", "Re", "Re", "Re"], "positions_angstrom": [[2.059, -10.175, 5.5], [2.059, -7.267, 5.5], [-2.054, -7.267, 5.5], [2.059, -4.359, 5.5], [-2.054, -4.359, 5.5], [6.172, -10.175, 5.5], [6.172, -7.267, 5.5], [4.114, -11.634, 5.63], [4.114, -8.726, 5.63], [0.001, -8.726, 5.63], [4.114, -5.818, 5.63], [0.001, -5.818, 5.63], [0.001, -2.909, 5.63], [0.001, -0.001, 5.63], [4.113, -10.178, 7.602], [4.113, -7.27, 7.602], [0.0, -7.27, 7.602], [4.113, -4.362, 7.602], [0.0, -4.362, 7.602], [0.0, -1.454, 7.602], [4.113, -13.086, 7.602], [2.056, -11.632, 7.602], [2.056, -8.724, 7.602], [2.056, -2.908, 7.602], [2.056, -5.816, 7.602], [-2.056, -5.816, 7.602], [-2.056, -2.908, 7.602], [6.169, -8.724, 7.602], [2.056, -10.173, 9.676], [2.063, -7.252, 9.626], [-2.055, -7.264, 9.63], [2.071, -4.342, 9.62], [-2.072, -4.384, 9.621], [6.155, -10.21, 9.602], [6.166, -7.275, 9.656], [4.114, -11.615, 9.647], [4.112, -8.714, 9.649], [-0.022, -8.727, 9.631], [4.111, -5.812, 9.649], [-0.026, -5.816, 9.625], [0.009, -2.908, 9.613], [0.026, 0.008, 9.622], [4.136, -10.212, 11.777], [4.097, -7.257, 11.735], [-0.008, -7.239, 11.773], [-0.0, -10.143, 11.834], [0.001, -4.359, 11.73], [0.002, -1.504, 11.736], [4.119, -13.137, 11.815], [2.077, -11.685, 11.667], [1.998, -8.628, 11.625], [2.031, -2.86, 11.673], [2.014, -5.722, 11.623], [-2.062, -5.85, 11.703], [-2.018, -3.01, 11.624], [6.225, -8.855, 11.591], [1.232, -13.653, 13.889], [1.565, -16.272, 13.934], [-1.67, -10.019, 13.98], [-1.371, -12.685, 13.93], [-1.054, -15.317, 13.991], [-0.702, -17.917, 14.078], [-4.455, -6.044, 13.874], [-4.193, -8.776, 13.834], [-3.936, -11.529, 13.846], [-3.586, -14.24, 14.0], [0.868, -11.094, 14.104], [-6.373, -10.255, 14.034], [-1.962, -7.248, 14.069], [0.202, -12.498, 16.149], [0.544, -15.141, 16.115], [-2.64, -8.676, 16.135], [-2.324, -11.367, 16.109], [-2.012, -14.041, 16.136], [-1.687, -16.708, 16.175], [2.771, -13.585, 16.103], [-5.117, -7.534, 16.066], [-4.808, -10.225, 16.079], [-4.513, -12.913, 16.119], [-0.116, -9.794, 16.157], [0.877, -17.811, 16.172], [-2.943, -5.968, 16.153], [1.19, -13.721, 18.424], [1.507, -16.406, 18.424], [-1.657, -9.918, 18.424], [-1.34, -12.602, 18.424], [-1.024, -15.287, 18.424], [-0.708, -17.971, 18.424], [-4.504, -6.115, 18.424], [-4.188, -8.8, 18.424], [-3.871, -11.484, 18.424], [-3.555, -14.168, 18.424], [0.874, -11.037, 18.424], [-6.402, -10.366, 18.424], [-1.973, -7.234, 18.424], [0.241, -12.454, 20.649], [0.558, -15.138, 20.649], [-2.606, -8.65, 20.649], [-2.29, -11.335, 20.649], [-1.973, -14.019, 20.649], [-1.657, -16.704, 20.649], [2.772, -13.572, 20.649], [-5.137, -7.532, 20.649], [-4.82, -10.216, 20.649], [-4.504, -12.901, 20.649], [-0.075, -9.769, 20.649], [0.874, -17.822, 20.649], [-2.922, -5.966, 20.649]]}, "notes_on_the_results": {"warnings": ["The ceramic itself would cleave for less than the work of adhesion, at 4.16 J/m²."]}, "run_times": ["search of a film's placings with PET-MAD (108 atoms): 106 s on 16 vCPUs (AMD EPYC).", "r²SCAN+rVV10 relaxation of a slab, 5 runs (52 to 108 atoms): 76 to 443 s each on 16 vCPUs (AMD EPYC, Intel Xeon)."]}